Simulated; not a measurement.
{"formula": "SrYCuS3", "space_group": "P2_1/m", "property": "spin–orbit splittings at the band edges", "method": {"name": "r²SCAN with spin–orbit coupling", "program": "dft", "known_error": "In our tests on 11 semiconductors with no atom heavier than tellurium, r²SCAN's split-off energies were typically 5% under the measured ones (in Carrier and Wei, arXiv:cond-mat/0403409), while its gaps are usually too narrow, and its spin splittings have had only one test against measurement (Sakano et al., arXiv:1205.3005)."}, "notes": ["The bands, and so the gap, were made self-consistent with spin–orbit coupling, with no atom moved.", "The crystal has an inversion, which with time reversal keeps every level twofold, so no band's spins are split.", "The remaining notes are on the crystal's structure and ground state.", "r²SCAN puts Cu's and Ag's filled d levels too high, so such a compound's gap is typically 0.6 to 1.1 eV too narrow, and can close."], "caution": "The crystal's structure or ground state is in some doubt; see the notes after the results.", "values": {"r²SCAN_gap_without_the_coupling_eV": 0.98, "r²SCAN_gap_with_the_coupling_eV": 0.97, "valence_top_at": "Γ", "conduction_bottom_at": "Γ", "valence_spin_splitting_meV": 0, "valence_spin_splitting_coefficient_α_eV_Å": 0, "conduction_spin_splitting_meV": 0, "conduction_spin_splitting_coefficient_α_eV_Å": 0}, "structure": {"cell": {"a": 8.273, "b": 3.923, "c": 8.63, "beta": 103.63}, "sites": [["Sr", "2e", 0.187, 0.25, 0.2363], ["Y", "2e", 0.6718, 0.25, 0.1689], ["Cu", "2e", 0.0833, 0.25, 0.587], ["S", "2e", 0.1065, 0.25, 0.8618], ["S", "2e", 0.5624, 0.25, 0.8371], ["S", "2e", 0.7879, 0.25, 0.4881]], "relaxed_in": "r²SCAN", "starting_structure": "a calculated one from the Open Quantum Materials Database"}, "ground_state": {"method": "r²SCAN", "program": "dft", "energy_above_hull_meV_per_atom": 22, "magnetic_order": "none"}, "notes_on_the_results": {"notes": ["Without the coupling, neither edge is a threefold level that lies clear of the other bands, so no split-off energy is given.", "The remaining notes are on the crystal's structure and ground state.", "The crystal lies 22 meV per atom above another structure of this formula, one built by analogy with a form of SrGdCuS₃, in space group Pnma."]}, "run_times": {"this_property": ["r²SCAN+SOC single point with band energies (12 atoms, 60 k-points, with a search for the band edges over many further k-points): 15 s on 16 vCPUs (AMD EPYC)."]}}